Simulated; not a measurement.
{"formula": "ScSnTaO6", "space_group": "P4_2nm", "property": "surface energy and band edges", "of": {"face": "(1 0 0)", "termination": "3 O, with ScSnTa at 0.93 Å beneath it as cut"}, "method": {"name": "r²SCAN on a slab, with HSE06 for the band edges that are marked so", "program": "dft", "known_error": "In our tests on ten faces, ionisation energies were on average 0.4 eV off in HSE06 and 0.8 in r²SCAN, and up to 1.1 and 1.7 too low (MgO), and seven faces' affinities 0.3 and 0.4 eV off on average, and up to 0.9 and 1.2; the surface energy is untested."}, "notes": ["The cut breaks 4.4 Sc–O (2.09 Å), 4.4 Sn–O (2.06 Å) and 4.4 Ta–O (2.00 Å) bonds per nm², for the two new faces together.", "The slab is bare and stoichiometric. A learned potential (PET-OMat) chose its cut and starting positions, from which r²SCAN relaxed it, with its middle held. A reconstruction may have been missed.", "The values leave out spin–orbit coupling.", "The remaining notes are on the crystal's structure and ground state.", "In a wide-gap oxide of Ti, V, Nb, Ta, Mo or W, the gap in r²SCAN is typically 0 to 15% below the measured edge of absorption, by our tests."], "structure": {"cell": {"a": 4.769, "c": 9.457}, "sites": [["Sc", "2a", 0, 0, 0], ["Sn", "2a", 0, 0, 0.3318], ["Ta", "2a", 0, 0, 0.6678], ["O", "4c", 0.1896, 0.1896, 0.5038], ["O", "4c", 0.1945, 0.1945, 0.8228], ["O", "4c", 0.2036, 0.2036, 0.1693]], "relaxed_in": "r²SCAN", "starting_structure": "a calculated one from the Alexandria database", "slab": {"atoms": 90, "thickness_A": 23.8, "surface_cell": {"a": 4.77, "b": 9.46, "gamma": 90.0}}}, "values": {"surface_energy_J_per_m2": 1.32, "ionisation_energy_eV": 8.08, "electron_affinity_eV": 4.97, "ionisation_energy_hse06_eV": 8.9, "electron_affinity_hse06_eV": 4.67, "gap_at_face_eV": 3.12, "tensile_surface_stress_averaged_over_directions_N_per_m": 0.6, "outer_atoms_move_out_from_slab_middle_A": {"O": 0.07}}, "ground_state": {"method": "r²SCAN", "program": "dft", "energy_above_hull_meV_per_atom": 36, "magnetic_order": "none"}, "run_times": {"this_property": ["The learned potential PET-OMat, first guess at the structure, which DFT may not use (18 atoms): 10 s on 4 vCPUs (Intel Xeon).", "The learned potential PET-OMat, screening and relaxations of candidate slabs, 4 runs (at most 128 atoms): from 2.4 min (1 face) to 5.9 min (13 faces) on 16 vCPUs (AMD EPYC), summing to 14 min.", "r²SCAN relaxation in a fixed cell, 6 runs (cell with vacuum): from 22 s (54 atoms, 8 k-points, 6 steps) to 94 s (108 atoms, 8 k-points, 7 steps) on 16 vCPUs (AMD EPYC), summing to 5.2 min.", "r²SCAN single point, 13 runs: from 15 s (72 atoms, 3 k-points, cell with vacuum) to 6.0 min (108 atoms, 60 k-points, cell with vacuum) on 16 vCPUs, summing to 17 min.", "r²SCAN single point, 6 runs: from 10 s (18 atoms, 60 k-points) to 39 s (72 atoms, 4 k-points, cell with vacuum) on 4 vCPUs (AMD EPYC), summing to 2.0 min.", "r²SCAN single point with band energies, 3 runs (cell with vacuum): from 84 s (108 atoms, 9 k-points, bands at 14 k-points) to 3.2 min (108 atoms, 10 k-points, bands at 22 k-points) on 16 vCPUs (AMD EPYC), summing to 6.2 min.", "r²SCAN single point with band energies, 2 runs (18 atoms, bands at 1 k-point): 7 s (32 k-points) and 10 s (75 k-points) on 4 vCPUs (AMD EPYC).", "HSE06 single point (18 atoms, 32 k-points): 19 s on 16 vCPUs (AMD EPYC).", "HSE06 single point, 3 runs (cell with vacuum): from 70 s (72 atoms, 4 k-points) to 2.9 min (54 atoms, 6 k-points) on 16 vCPUs, summing to 5.5 min.", "Together these used 13 vCPU-hours.", "These runs were for 4 cuts of its faces together."]}}